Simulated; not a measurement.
{"formula": "NaSr2InCl6", "space_group": "R3", "property": "Bader charges", "method": {"name": "r²SCAN+rVV10, with Bader's analysis of the density", "program": "our DFT code", "known_error": "In our tests on over 100 crystals, our DFT code's and VASP's mean charges of an element differed by 0.01 e in the median, and by about 0.3 e at most, in perchlorates, where our DFT code's match a calculation with all the electrons."}, "notes": ["A Bader charge is not an oxidation state: in a salt it's usually smaller, and in an alloy it also counts how the atoms share the space.", "Our own script averages the atoms' charges, and gives any maximum of the density on a bond between two like atoms of a non-metal or metalloid to those atoms.", "The remaining notes are on the crystal's structure and ground state.", "The gap of a halide in r²SCAN+rVV10 is typically 25 to 35% too narrow, by our tests."], "structure": {"cell": {"a": 7.439, "c": 19.196}, "sites": [["Na", "3a", 0, 0, 0], ["Sr", "3a", 0, 0, 0.2051], ["Sr", "3a", 0, 0, 0.6949], ["In", "3a", 0, 0, 0.4821], ["Cl", "9b", 0.0197, 0.3568, 0.2703], ["Cl", "9b", 0.0735, 0.7102, 0.7683]], "relaxed_in": "r²SCAN+rVV10", "starting_structure": "a calculated one from the Alexandria database"}, "values": {"mean_charges_e": {"Na": 0.89, "Sr": 1.63, "In": 0.79, "Cl": -0.82}, "mean_basin_volumes_Å3": {"Na": 9.7, "Sr": 19.0, "In": 32.3, "Cl": 37.0}}, "ground_state": {"method": "r²SCAN+rVV10", "program": "our DFT code", "energy_above_hull_meV_per_atom": 82, "magnetic_order": "none"}, "run_times": {"this_property": ["Our DFT code, r²SCAN+rVV10 single point with Bader charges (10 atoms, 5×5×5 k-mesh): 27 s on 4 vCPUs (Intel Xeon)."]}}